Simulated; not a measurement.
{"material": "amorphous Ni₅₆Y₃₆Si₈", "family": "amorphous metals", "design": {"base": "Ni", "second": "Y", "second_percent": 36, "third": "Si", "third_percent": 8, "fourth": null, "fourth_percent": 0}, "nominal_atomic_percent": {"Ni": 56.0, "Si": 8.0, "Y": 36.0}, "method": "One cell of this glass, which learned potentials quenched from the melt and DFT then relaxed. One cell's values scatter about the glass's. So fast a quench leaves more disorder than a real glass has, and the composition may really crystallise or unmix. VASP then calculated the cells in r²SCAN at one k-point, without spin. A cell counts as relaxed if no force is over 0.15 eV/Å. For the moduli, our DFT code relaxed the atoms of this cell further, to a tolerance of 0.01 eV/Å, in r²SCAN at one k-point, at VASP's volume and with spin treated as in VASP. No atom moved by more than 0.08 Å. Our DFT code then relaxed the atoms again under each of six strains, at ±1%. A cell gives no moduli if an atom then moves by over 0.15 Å. One k-point is coarse for a metal, so a finer mesh could move the moduli either way. The moduli are Voigt's averages, an upper bound. Neighbours are counted within the mean of their solid-angle shells, and their means are over the atoms. The mean bond length averages each kind of bond's median. The formation energy is from the elements' crystals and molecules, whose runs had their own cutoff and k-meshes, with no correction.", "check_against_measurements": {"summary": "Against measurements on amorphous metals, this method's mean error, and its root-mean-square error in a change, were: density 3% high and 9% (31 cases); Young's modulus 9% low and 17% (58 cases, and 2 with no value). Over amorphous materials of all sorts, they were 1% high and 2% for 50 bond lengths, and 1% high and 13% for 53 coordination numbers. No formation energy or thermal conductivity was compared. Magnetisations were compared almost only for alloys rich in Fe, Co and Ni. The spins start parallel, so a dilute alloy can keep a moment here and really be no ferromagnet, as Co₄₅Y₅₅ did, with 0.12 T. Moduli for which DFT relaxed the atoms under strain, as here, weren't compared with measurements. In those that were, a learned potential proposed how the atoms shift, which relaxes them less fully, and so gives stiffer values. So this record's method is probably further below measured moduli, on average, than that comparison shows.", "properties": {"density": {"bar": "missed, with an error in a change of 9%, against a bar of 5.5% and 80% for predicting no change", "least_change_taken_as_resolved": "10%"}, "Young's modulus": {"bar": "unchecked", "least_change_taken_as_resolved": "22%"}}}, "atoms_in_the_cell": {"Ni": 56, "Si": 8, "Y": 36}, "density_g_per_cm3": 6.444, "youngs_modulus_gpa": 61.552, "mean_coordination": 11.34, "mean_bond_length_angstrom": 2.863, "formation_energy_ev_per_atom": -0.371, "bulk_modulus_gpa": 94.324, "shear_modulus_gpa": 22.121, "failures": [], "structure_from_the_learned_potential": {"cubic_cell_side_angstrom": 12.017, "positions_angstrom": {"Ni": [[2.993, 10.947, 8.394], [6.963, 3.133, 7.22], [1.315, 10.738, 1.885], [8.715, 7.277, 6.984], [8.23, 10.349, 3.998], [1.937, 3.717, 1.503], [9.696, 4.74, 10.079], [3.024, 11.731, 5.778], [5.804, 2.045, 3.774], [11.361, 1.485, 6.954], [9.266, 2.952, 5.903], [6.914, 9.211, 9.771], [5.192, 5.635, 9.807], [5.458, 7.836, 8.425], [0.092, 5.143, 9.551], [0.825, 8.717, 5.444], [1.265, 11.48, 4.13], [10.283, 1.421, 11.352], [11.797, 2.955, 4.735], [6.415, 1.15, 1.503], [4.349, 6.226, 2.775], [11.659, 2.768, 9.609], [11.21, 0.311, 9.289], [4.802, 1.389, 11.88], [2.765, 9.247, 0.814], [7.053, 4.74, 2.953], [0.828, 10.402, 9.359], [5.227, 10.798, 4.771], [1.804, 6.721, 5.866], [4.01, 6.476, 5.199], [0.46, 8.455, 1.358], [5.011, 11.52, 7.024], [9.817, 9.819, 5.871], [6.151, 9.911, 2.455], [10.108, 1.949, 1.693], [9.599, 11.786, 7.406], [9.291, 5.742, 0.668], [8.841, 6.418, 2.923], [8.709, 9.632, 11.206], [4.906, 3.645, 8.548], [7.32, 1.074, 11.152], [5.182, 4.533, 4.445], [7.175, 4.153, 9.384], [1.278, 8.751, 11.048], [8.232, 5.581, 5.152], [6.637, 8.389, 12.006], [1.773, 6.398, 10.417], [0.207, 4.708, 2.817], [8.74, 8.077, 4.667], [8.099, 1.876, 3.312], [8.876, 4.841, 7.508], [0.703, 1.352, 11.203], [5.639, 3.493, 11.031], [7.368, 11.424, 8.801], [2.648, 1.705, 0.56], [0.86, 7.001, 3.589]], "Si": [[7.205, 3.462, 4.951], [10.334, 6.35, 8.437], [5.175, 10.297, 8.891], [4.783, 8.374, 1.409], [6.692, 11.925, 3.401], [9.001, 11.761, 10.358], [11.106, 6.625, 2.12], [1.315, 1.424, 5.431]], "Y": [[1.743, 1.401, 8.445], [10.996, 7.291, 11.218], [6.276, 7.524, 3.912], [3.818, 0.092, 2.689], [8.754, 11.846, 1.377], [6.21, 5.688, 6.901], [10.864, 6.694, 5.374], [3.666, 8.934, 6.669], [2.198, 6.42, 1.138], [8.706, 8.552, 1.633], [9.841, 9.475, 8.707], [2.857, 8.934, 3.552], [8.126, 3.258, 0.275], [7.816, 6.735, 9.814], [4.346, 2.226, 6.032], [5.426, 1.248, 9.195], [11.549, 3.981, 0.106], [0.59, 1.475, 2.317], [3.071, 5.47, 7.931], [10.276, 0.58, 4.581], [0.383, 10.956, 6.762], [7.118, 9.49, 6.688], [2.874, 3.752, 10.792], [5.966, 10.882, 11.809], [7.384, 0.69, 6.123], [11.759, 4.075, 7.158], [11.269, 9.554, 3.48], [9.712, 4.018, 3.333], [0.811, 7.846, 8.286], [4.647, 3.429, 1.851], [2.689, 11.412, 11.139], [2.264, 4.426, 4.336], [9.099, 2.224, 8.801], [11.466, 10.798, 11.772], [3.964, 8.106, 10.505], [6.197, 5.931, 0.564]]}}, "structure_relaxed_by_dft": {"cubic_cell_side_angstrom": 12.004, "positions_angstrom": {"Ni": [[2.938, 10.889, 8.363], [6.964, 3.132, 7.207], [1.331, 10.743, 1.833], [8.656, 7.261, 6.975], [8.226, 10.322, 3.961], [1.904, 3.662, 1.436], [9.623, 4.777, 10.106], [3.018, 11.689, 5.764], [5.817, 2.063, 3.757], [11.353, 1.503, 6.938], [9.265, 2.984, 5.941], [6.844, 9.199, 9.799], [5.088, 5.603, 9.814], [5.424, 7.819, 8.402], [0.048, 5.167, 9.568], [0.948, 8.743, 5.421], [1.304, 11.427, 4.114], [10.282, 1.406, 11.36], [11.789, 2.955, 4.726], [6.415, 1.153, 1.523], [4.357, 6.246, 2.74], [11.777, 2.758, 9.576], [11.274, 0.351, 9.299], [4.858, 1.434, 11.859], [2.782, 9.267, 0.804], [7.022, 4.758, 2.941], [0.799, 10.356, 9.329], [5.279, 10.831, 4.8], [1.776, 6.68, 5.862], [3.95, 6.514, 5.117], [0.428, 8.442, 1.371], [4.962, 11.513, 7.066], [9.722, 9.922, 5.86], [6.102, 9.898, 2.497], [10.064, 1.947, 1.704], [9.576, 11.769, 7.558], [9.316, 5.678, 0.679], [8.835, 6.393, 2.929], [8.64, 9.738, 11.203], [4.853, 3.613, 8.5], [7.37, 0.943, 11.131], [5.163, 4.551, 4.419], [7.112, 4.153, 9.35], [1.259, 8.735, 11.039], [8.232, 5.561, 5.161], [6.656, 8.478, 0.056], [1.881, 6.289, 10.357], [0.221, 4.706, 2.725], [8.77, 8.072, 4.686], [8.116, 1.855, 3.325], [8.828, 4.872, 7.539], [0.748, 1.36, 11.183], [5.575, 3.572, 11.005], [7.331, 11.399, 8.843], [2.69, 1.642, 0.627], [0.894, 6.991, 3.59]], "Si": [[7.203, 3.451, 4.931], [10.309, 6.345, 8.442], [5.114, 10.317, 8.953], [4.775, 8.325, 1.4], [6.719, 11.923, 3.414], [9.11, 11.767, 10.215], [11.095, 6.63, 2.164], [1.321, 1.418, 5.386]], "Y": [[1.821, 1.387, 8.342], [11.014, 7.203, 11.205], [6.299, 7.534, 3.906], [3.807, 0.16, 2.774], [8.731, 11.807, 1.332], [6.163, 5.685, 6.861], [10.878, 6.716, 5.391], [3.658, 8.914, 6.667], [2.197, 6.416, 1.104], [8.784, 8.53, 1.638], [9.803, 9.408, 8.69], [2.921, 8.936, 3.522], [8.054, 3.207, 0.251], [7.757, 6.745, 9.741], [4.365, 2.198, 5.986], [5.482, 1.287, 9.201], [11.51, 3.907, 0.069], [0.545, 1.429, 2.293], [3.06, 5.418, 7.887], [10.24, 0.602, 4.603], [0.355, 10.952, 6.745], [7.071, 9.482, 6.716], [2.817, 3.668, 10.763], [5.793, 10.868, 11.912], [7.407, 0.659, 6.164], [11.746, 4.096, 7.167], [11.286, 9.568, 3.51], [9.715, 4.009, 3.372], [0.83, 7.794, 8.298], [4.635, 3.454, 1.822], [2.65, 11.424, 11.086], [2.239, 4.404, 4.292], [9.15, 2.296, 8.784], [11.45, 10.731, 11.751], [3.967, 8.096, 10.515], [6.257, 5.971, 0.529]]}}, "run_times": ["tight r²SCAN relaxation in our DFT code, 6 runs (100 atoms): 34 to 82 s each on 16 vCPUs (AMD EPYC, Intel Xeon).", "r²SCAN relaxations in our DFT code at a strain of each sign, 23 runs (100 atoms): 64 to 372 s each on 16 vCPUs (AMD EPYC, Intel Xeon)."]}